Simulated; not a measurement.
{"formula": "MgCdS2", "space_group": "P1", "property": "refractive index and optical absorption", "method": {"name": "r²SCAN by independent particles, moved to HSE06's gap, without excitons, local fields, phonons or spin–orbit coupling", "program": "dft", "known_error": "In our tests on 54 crystals with direct gaps over 1.2 eV, it missed the refractive index measured below the gap by 3% on average, while Abbe numbers were about a quarter too high, and absorption near the edge was often only half the measured."}, "notes": ["The onsets share the error of HSE06's gap. In our tests on 150 semiconductors to which it gave 1 to 4 eV, HSE06 missed the measured gap by 0.3 eV on average, and was up to about 1 eV too narrow in ionic ones.", "The remaining notes are on the crystal's structure and ground state.", "The gap in r²SCAN is typically 20 to 30% too narrow, by our tests."], "caution": "The crystal's structure or ground state is in some doubt; see the notes after the results.", "values": {"refractive_index_at_long_wavelengths": 2.19, "electronic_permittivity": 4.8, "refractive_index_at_589_nm": 2.29, "refractive_index_at_589_nm_by_polarisation": {"at 30° from c": 2.28, "at 17° from a": 2.29, "at 24° from b": 2.32}, "birefringence_at_long_wavelengths": 0.03, "birefringence_at_589_nm": 0.033, "abbe_number": 14, "onset_of_direct_absorption_at_1_per_μm_eV": 2.99, "onset_above_band_gap_eV": 0.06, "onset_of_direct_absorption_at_10_per_μm_eV": 4.07, "direct_absorption_at_589_nm_per_μm": 0, "efficiency_of_an_ideal_solar_cell_0.5_μm_thick_by_direct_absorption_percent": 4.6}, "structure": {"cell": {"a": 3.89, "b": 6.498, "c": 7.406, "alpha": 90.16, "beta": 90.42, "gamma": 97.94}, "sites": [["Mg", "1a", 0, 0, 0], ["Mg", "1a", 0.2773, 0.5836, 0.7134], ["Cd", "1a", 0.5243, 0.5, 0.1691], ["Cd", "1a", 0.7722, 0.0801, 0.4673], ["S", "1a", 0.3329, 0.3375, 0.4705], ["S", "1a", 0.4914, 0.89, 0.1825], ["S", "1a", 0.8361, 0.8197, 0.7114], ["S", "1a", 0.9968, 0.3752, 0.9681]], "relaxed_in": "r²SCAN", "starting_structure": "a calculated one from the Alexandria database"}, "ground_state": {"method": "r²SCAN", "program": "dft", "energy_above_hull_meV_per_atom": 84, "magnetic_order": "none"}, "notes_on_the_results": {"notes": ["Every transition is moved up by 0.48 eV, which makes the least direct gap 2.93 eV, as in HSE06. That is also its band gap.", "The transition across r²SCAN's least direct gap, at Γ, is allowed: its Kane energy 2|p|²/m is 2.68 eV, as a mean over polarisations. Another strong transition lies only 0.04 eV higher, and isn't counted.", "Some polarisation reaches 1 per μm at 2.95 eV, and at 3.14 eV all of them do, a spread of 0.19 eV. The first polarisation lies at 6° from a and the last at 21° from b, 89° apart.", "Up to 10 eV, the mean ε₂, smoothed by 0.1 eV, has a peak of 7.7 at 7.1 eV.", "Sunlight (AM1.5G) offers 2.2 mA/cm² above the band gap of 2.93 eV, of which a film 500 nm thick on a mirror, with no reflection at its front, absorbs 1.9. With only the radiative loss of a perfect absorber with that gap, a film's efficiency would be 4.6%.", "The remaining notes are on the crystal's structure and ground state.", "Another structure of this formula, one built by analogy in space group P-4m2, lies 66 meV per atom below the crystal."]}, "run_times": {"this_property": ["HSE06 single point with band energies (8 atoms, 63 k-points, bands at 5 k-points): 26 s on 16 vCPUs (Intel Xeon).", "r²SCAN single point with independent-particle optics (8 atoms, 84 k-points, 77 bands, k·p interpolation between the k-points): 24 s on 4 vCPUs (AMD EPYC).", "r²SCAN single point with independent-particle optics (8 atoms, 84 k-points, 1 k-point for the optics, 15 empty bands): 13 s on 4 vCPUs (AMD EPYC).", "Together these used 9.4 vCPU-minutes."]}}